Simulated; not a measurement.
{"formula": "La2PtZn", "space_group": "P2_1/m", "property": "relaxed structure and formation energy", "method": {"name": "r²SCAN", "program": "dft", "known_error": "On alloys and other crystals with few anions or none in our tests, it missed measured formation enthalpies by 0.05 eV per atom and volumes by 1.5% on average. Its competing phases and elements may have used any of our builds. Put on one zero, their energies agreed within 0.13 meV per atom in nine of ten, but about one magnetic run in fifty ended in another state."}, "notes": ["The values with spin–orbit coupling rest on a further run, with no atom moved. All the others leave it out.", "The hull is built from a list of measured and predicted phases of these elements, in the same method. Most of those were relaxed by a learned potential and then loosely by DFT, which in a few left the potential's cell as it was.", "In our tests the cohesive energies of 22 transition metals missed by 0.4 eV per atom on average, and a compound carries its elements' errors in proportion.", "The states at the Fermi level are averaged over about 0.1 eV.", "A label such as La1 counts that element's sites, in the structure's order.", "The formation energy is relative to double hcp La, fcc Pt and hcp Zn."], "caution": "Some of these results are doubtful; see the notes after them.", "structure": {"cell": {"a": 6.134, "b": 4.606, "c": 7.98, "beta": 110.67}, "sites": [["La", "2e", 0.2221, 0.25, 0.4383], ["La", "2e", 0.2353, 0.25, 0.9211], ["Pt", "2e", 0.6339, 0.25, 0.2862], ["Zn", "2e", 0.6597, 0.25, 0.788]], "relaxed_in": "r²SCAN", "before_relaxation": {"source": "a calculated one from the Alexandria database", "space_group": "P2_1/m", "cell": {"a": 6.184, "b": 4.611, "c": 8.031, "beta": 112.4}, "sites": [["La", "2e", 0.2184, 0.25, 0.4338], ["La", "2e", 0.2325, 0.25, 0.9168], ["Pt", "2e", 0.6392, 0.25, 0.2879], ["Zn", "2e", 0.6603, 0.25, 0.7914]]}}, "values": {"formation_energy_eV_per_atom": -0.791, "energy_above_hull_meV_per_atom": 24, "cohesive_energy_eV_per_atom": 4.54, "band_gap_eV": 0.0, "states_at_fermi_level_per_eV_per_atom": 0.69, "unenhanced_sommerfeld_coefficient_mJ_per_K2_per_mol_of_atoms": 1.64, "density_g_per_cm3": 8.47, "volume_Å3_per_atom": 26.37, "magnetic_order": "none", "formation_energy_with_spin_orbit_eV_per_atom": -0.782, "band_gap_with_spin_orbit_eV": 0.0, "states_at_fermi_level_with_spin_orbit_per_eV_per_atom": 0.69, "dimensions_of_bonding": 3, "is_polar": false, "nearest_neighbours_Å": {"Pt–Zn": 2.85, "La–Pt": 3.07}, "neighbours": {"La1": "4 Pt (2 at 3.09, 1 at 3.17 and 1 at 3.38 Å), 3 Zn (1 at 3.12 and 2 at 3.16 Å) and 7 La at 3.83 to 3.96 Å", "La2": "3 Pt (1 at 3.07 and 2 at 3.10 Å), 4 Zn (1 at 3.14, 2 at 3.17 and 1 at 3.31 Å) and 5 La (2 at 3.81, 1 at 3.83 and 2 at 3.96 Å)", "Pt": "2 Zn at 2.85 Å and 7 La at 3.07 to 3.38 Å", "Zn": "2 Pt at 2.85 Å and 7 La at 3.12 to 3.31 Å"}, "lowest_mixture_of_other_formulas": [{"formula": "La4Pt3", "space_group": "R-3c", "share_of_atoms": 0.486, "formation_energy_eV_per_atom": -1.126, "structure_is_from": "Alexandria"}, {"formula": "LaZn2", "space_group": "Imma", "share_of_atoms": 0.375, "formation_energy_eV_per_atom": -0.4, "structure_is_from": "the Materials Project"}, {"formula": "La7Pt3", "space_group": "P6_3mc", "share_of_atoms": 0.139, "formation_energy_eV_per_atom": -0.844, "structure_is_from": "the Materials Project"}], "energy_above_that_mixture_meV_per_atom": 24}, "notes_on_the_results": {"notes": ["DFT reaches this structure both by itself and after a learned potential has taken the relaxation's first steps. No distortion of lower symmetry was looked for, except any that an order of spins or orbitals brings, so the crystal may be unstable against one.", "Learned potentials relaxed some other structures of this formula and put them higher, and DFT didn't calculate them, so one may still be lower.", "No lower state came from starting with parallel or opposed spins."]}, "run_times": {"relaxation_and_ground_state": ["The learned potential PET-MAD, first guess at the structure, which DFT may not use (8 atoms): 11 s on 4 vCPUs (AMD EPYC).", "r²SCAN single point, 9 runs (8 atoms): from 14 s (168 k-points, light settings) to 40 s (168 k-points, spin-polarised, light settings) on 4 vCPUs (AMD EPYC), summing to 4.1 min.", "r²SCAN single point, 3 runs: from 12 s (8 atoms, 420 k-points) to 21 s (16 atoms, 84 k-points, spin-polarised, light settings) on 16 vCPUs (AMD EPYC), summing to 53 s.", "r²SCAN relaxation (8 atoms, 200 k-points, 8 steps): 30 s on 16 vCPUs (AMD EPYC).", "r²SCAN relaxation (8 atoms, 72 k-points, 3 steps): 17 s on 4 vCPUs (AMD EPYC).", "r²SCAN single point with band energies (8 atoms, 200 k-points, bands at 311 k-points): 15 s on 16 vCPUs (AMD EPYC).", "r²SCAN single point with density of states (8 atoms, 96 k-points, 768-point k-mesh for the density of states): 11 s on 16 vCPUs (AMD EPYC).", "r²SCAN+SOC single point with density of states (8 atoms, 96 k-points, 768-point k-mesh for the density of states): 46 s on 16 vCPUs (AMD EPYC).", "Together these used 59 vCPU-minutes."]}}